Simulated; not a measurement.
{"formula": "CuZnAl", "space_group": "Pnma", "property": "Bader charges", "method": {"name": "r²SCAN, with Bader's analysis of the density", "program": "our DFT code", "known_error": "In our tests on over 100 crystals, our DFT code's and VASP's mean charges of an element differed by 0.01 e in the median, and by about 0.3 e at most, in perchlorates, where our DFT code's match a calculation with all the electrons."}, "notes": ["A Bader charge is not an oxidation state: in a salt it's usually smaller, and in an alloy it also counts how the atoms share the space.", "Our own script averages the atoms' charges, and gives any maximum of the density on a bond between two like atoms of a non-metal or metalloid to those atoms.", "Electrons between the atoms, as in an electride, count as an atom's unless the density has a maximum there."], "structure": {"cell": {"a": 7.924, "b": 3.753, "c": 6.026}, "sites": [["Cu", "4c", 0.109, 0.25, 0.0028], ["Zn", "4c", 0.375, 0.25, 0.2169], ["Al", "4c", 0.3743, 0.25, 0.7832]], "relaxed_in": "r²SCAN", "starting_structure": "a calculated one from the Alexandria database"}, "values": {"mean_charges_e": {"Cu": -1.07, "Zn": -0.26, "Al": 1.33}, "mean_basin_volumes_Å3": {"Cu": 17.0, "Zn": 17.1, "Al": 10.8}}, "ground_state": {"method": "r²SCAN", "program": "our DFT code", "energy_above_hull_meV_per_atom": 87, "magnetic_order": "none"}, "run_times": {"this_property": ["Our DFT code, r²SCAN single point with Bader charges (12 atoms, 500 k-points): 91 s on 4 vCPUs (Intel Xeon)."]}}